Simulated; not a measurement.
{"formula": "KNaCoBr4", "space_group": "P2_1/m", "property": "relaxed structure and formation energy", "method": {"name": "r²SCAN+U+rVV10 (U = 2.3 eV on Co)", "program": "dft", "known_error": "On oxides and halides with a U in our tests, it missed measured formation enthalpies by 0.03 eV per atom and volumes by 2% on average. Its competing phases and elements may have used any of our builds. Put on one zero, their energies agreed within 0.13 meV per atom in nine of ten, but about one magnetic run in fifty ended in another state."}, "notes": ["A learned potential took the relaxation's first steps, and DFT finished it. No distortion of lower symmetry was looked for, except any that an order of spins or orbitals brings, so the crystal may be unstable against one.", "The hull is built from a list of measured and predicted phases of these elements, in the same method. Most of those were relaxed by a learned potential and then loosely by DFT, which in a few left the potential's cell as it was.", "The energies of the metals with a U, and of O₂, F₂ and Cl₂, each have a shift that is fitted to measured formation enthalpies.", "A label such as Br1 counts that element's sites, in the structure's order.", "The formation energy is relative to bcc K, bcc Na, Co's fitted energy and solid Br₂.", "Our list of phases has no other structure of this formula, so none was compared.", "Its gap is called direct or indirect in the zone of the magnetic cell, which is twice as large as the crystal's primitive cell and folds its bands.", "In our tests on five chlorides and bromides, the gap in r²SCAN with a U was up to 1.5 eV too narrow.", "r²SCAN+U+rVV10 can choose the wrong magnetic order, or give one to a crystal that really has none."], "caution": "Some of these results are doubtful; see the notes after them.", "values": {"formation_energy_eV_per_atom": -1.349, "energy_above_hull_meV_per_atom": 28, "band_gap_eV": 3.27, "gap_is_direct": false, "least_direct_gap_eV": 3.29, "density_g_per_cm3": 3.5, "volume_Å3_per_atom": 29.89, "magnetic_order": "antiferromagnetic", "kind_of_order_is_decided_in_this_method": true, "net_moment_μB_per_formula_unit": 0.0, "dimensions_of_bonding": 3, "is_polar": false, "nearest_neighbours_Å": {"Co–Br": 2.39, "Na–Br": 2.93, "K–Br": 3.17}, "neighbours": {"K": "8 Br (6 at 3.17 to 3.37 and 2 at 3.84 Å) and 1 Co at 3.86 Å [1 more Br at 4.39 Å]", "Na": "6 Br at 2.93 to 3.11 Å [NaBr₆ trigonal prism]", "Co": "4 Br (1 at 2.39, 1 at 2.41 and 2 at 2.42 Å) [CoBr₄ tetrahedron, angles 100 to 112°]", "Br1": "1 Co at 2.39 Å, 1 Na at 2.93 Å and 1 K at 3.17 Å", "Br2": "1 Co at 2.41 Å, 1 Na at 3.06 Å and 3 K (1 at 3.24 and 2 at 3.84 Å)", "Br3": "1 Co at 2.42 Å, 2 Na at 3.07 and 3.11 Å and 2 K at 3.36 and 3.37 Å"}, "shortest_distances_of_other_pairs_Å": {"Na–Co": 3.62}, "lowest_mixture_of_other_formulas": [{"formula": "KCoBr3", "space_group": "Pnma", "share_of_atoms": 0.714, "formation_energy_eV_per_atom": -1.208, "structure_is_by_analogy": true}, {"formula": "NaBr", "space_group": "Fm-3m", "share_of_atoms": 0.286, "formation_energy_eV_per_atom": -1.8, "structure_is_from": "the Materials Project"}], "energy_above_that_mixture_meV_per_atom": 28}, "structure": {"cell": {"a": 6.975, "b": 7.281, "c": 8.627, "beta": 107.21}, "sites": [["K", "2e", 0.2386, 0.25, 0.0564], ["Na", "2e", 0.228, 0.25, 0.5586], ["Co", "2e", 0.7716, 0.25, 0.6797], ["Br", "2e", 0.5527, 0.25, 0.4077], ["Br", "2e", 0.58, 0.25, 0.8704], ["Br", "4f", -0.0051, 0.4962, 0.2696]], "relaxed_in": "r²SCAN+U+rVV10 (U = 2.3 eV on Co)", "before_relaxation": {"source": "a calculated one from the Alexandria database", "space_group": "P2_1/m", "cell": {"a": 7.135, "b": 7.516, "c": 8.87, "beta": 107.27}, "sites": [["K", "2e", 0.2456, 0.25, 0.0606], ["Na", "2e", 0.2255, 0.25, 0.5553], ["Co", "2e", 0.7697, 0.25, 0.6811], ["Br", "2e", 0.5588, 0.25, 0.4172], ["Br", "2e", 0.5748, 0.25, 0.8596], ["Br", "4f", 0.0054, 0.5027, 0.2701]]}}, "notes_on_the_results": {"notes": ["Through its 6 Br, Na shares edges with 2 Na and 2 Co, and corners with 2 Co. Through its 4 Br, Co shares edges with 2 Na, and corners with 2 Na. That count leaves out K.", "Occupations of the d shells' natural orbitals, out of 1 for each spin, with U = 2.3 eV on Co: Co, majority 1.00 × 5 and minority 0.99 × 2, 0.13, 0.12, 0.11.", "The electrons with a U may settle in several states, and this is the lowest that a search found in this cell."]}, "run_times": {"relaxation_and_ground_state": ["The learned potential PET-OMat, first guess at the structure, which DFT may not use (14 atoms): 5 s on 4 vCPUs (AMD EPYC).", "r²SCAN+U+rVV10 single point, 8 runs (14 atoms, 24 k-points): from 19 s (light settings) to 47 s (spin-polarised) on 4 vCPUs (Intel Xeon), summing to 3.9 min.", "r²SCAN+U+rVV10 single point, 13 runs (spin-polarised): from 5 s (28 atoms, 9 k-points, light settings) to 36 s (28 atoms, 48 k-points) on 16 vCPUs, summing to 3.0 min.", "r²SCAN+U+rVV10 search for the lowest filling of the orbitals, 2 runs (spin-polarised, light settings): 90 s (28 atoms, 3 k-points) and 2.9 min (14 atoms, 6 k-points) on 4 vCPUs (Intel Xeon).", "r²SCAN+U+rVV10 relaxation (14 atoms, 24 k-points, spin-polarised, 5 steps): 23 s on 16 vCPUs (Intel Xeon).", "r²SCAN+U+rVV10 single point with band energies, 2 runs (28 atoms, 48 k-points, spin-polarised): 51 s (bands at 77 k-points) and 65 s (bands at 14 k-points) on 16 vCPUs.", "Together these used 2.0 vCPU-hours."]}}